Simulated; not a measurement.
{"formula": "Gd2OSe2", "space_group": "Pnma", "property": "band gap", "method": {"name": "HSE06, without phonons or spin–orbit coupling", "program": "dft", "known_error": "In our tests on 150 semiconductors to which it gave 1 to 4 eV, HSE06 missed the measured gap by 0.3 eV on average, and was up to about 1 eV too narrow in ionic ones."}, "notes": ["HSE06 with spin–orbit coupling isn't set up here for magnets.", "The remaining notes are on the crystal's structure and ground state.", "r²SCAN can choose the wrong magnetic order, or give one to a crystal that really has none."], "structure": {"cell": {"a": 16.209, "b": 3.962, "c": 7.074}, "sites": [["Gd", "4c", 0.0387, 0.25, 0.198], ["Gd", "4c", 0.1609, 0.25, 0.7593], ["O", "4c", 0.0304, 0.25, 0.8726], ["Se", "4c", 0.3196, 0.25, 0.5513], ["Se", "4c", 0.4012, 0.25, 0.0116]], "relaxed_in": "r²SCAN", "starting_structure": "a measured one from the Crystallography Open Database"}, "values": {"band_gap_eV": 2.5, "gap_type": "direct", "valence_top_at": "Γ", "conduction_bottom_at": "Γ", "least_direct_gap_eV": 2.5, "band_gap_with_spin_orbit_eV": null}, "ground_state": {"method": "r²SCAN", "program": "dft", "energy_above_hull_meV_per_atom": 0, "band_gap_eV": 1.98, "magnetic_order": "antiferromagnetic"}, "notes_on_the_results": {"notes": ["The remaining notes are on the crystal's structure and ground state.", "An estimate puts this formula's other structure higher. It rests on a stored DFT result in the DFT code's r²SCAN+rVV10, shifted by a fit to the scale of the DFT code's r²SCAN. Only the shift depends on a structure that a learned potential relaxed."]}, "run_times": {"this_property": ["HSE06 single point with band energies (20 atoms, 18 k-points, bands at 3 k-points, spin-polarised): 2.6 min on 16 vCPUs (AMD EPYC)."]}}